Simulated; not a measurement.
{"formula": "BiBr", "space_group": "C2/m", "property": "lattice thermal conductivity", "of": {"temperature_K": 600}, "method": {"name": "the phonons' Boltzmann equation with three-phonon, four-phonon and isotope scattering, and wave-like tunnelling between branches, on forces from r²SCAN+rVV10", "program": "The DFT code, phono3py 4.13 and FourPhonon 1.3, with our own scripts for the force constants", "known_error": "In our tests near 300 K, some in PBEsol, crystals that were too anharmonic for this method or had imaginary modes came out at 0.3 to 4 times the measured value."}, "notes": ["An element's sites are numbered in the order in which the structure lists them.", "Wavevectors q are in the reciprocal axes of the conventional cell.", "The vibrations are calculated without spin–orbit coupling, which can shift them with such heavy atoms.", "The remaining notes are on the crystal's structure and ground state.", "Without spin–orbit coupling, the gap in r²SCAN+rVV10 of a compound of Pb, Bi or Po can be far wider than the real one, as it is in PbTe and Bi₂Te₃.", "With spin–orbit coupling a gap in r²SCAN+rVV10 is usually too narrow, so it needn't be nearer the real one than the gap without."], "caution": "Some of these results are doubtful; see the notes after them.", "structure": {"cell": {"a": 13.512, "b": 4.234, "c": 20.27, "beta": 107.04}, "sites": [["Bi", "4i", 0.0757, 0, 0.3469], ["Bi", "4i", 0.17, 0, 0.9972], ["Bi", "4i", 0.1725, 0, 0.5031], ["Bi", "4i", 0.2074, 0, 0.1528], ["Br", "4i", 0.1364, 0, 0.8145], ["Br", "4i", 0.2972, 0, 0.6858], ["Br", "4i", 0.4443, 0, 0.3736], ["Br", "4i", 0.4486, 0, 0.8817]], "relaxed_in": "r²SCAN+rVV10", "starting_structure": "a measured one from the Crystallography Open Database"}, "values": {"conductivity_W_per_m_K": null}, "ground_state": {"method": "r²SCAN+rVV10", "program": "dft", "energy_above_hull_meV_per_atom": 13, "magnetic_order": "none"}, "notes_on_the_results": {"notes": ["The conductivity isn't settled, since at 600 K the calculated widths of its phonons are on average 8.1% of their frequencies, and we trust this perturbation theory only up to 8%. Without four-phonon scattering, whose calculated rates are unsure once they are so high, the mean width would be 4.5%. The fitted force constants give no imaginary phonon.", "Much of the heat would pass by tunnelling between modes, which this method overestimates in a crystal of weakly bound layers, chains or molecules. The solution itself came to 0.40 W/(m K), as a mean over directions. That and the figures below may be far off, and count as no values. In our tests, crystals that were too anharmonic mostly came out at 0.4 to 0.9 times their measured conductivities, but CuI at 4 times. The force constants were fitted to the forces in 86 randomly displaced supercells, with Born charges found by perturbation theory with r²SCAN.", "By direction, the solution came to 0.23 W/(m K) along a, 0.81 along b and 0.16 along c, and its principal values are 0.15, 0.23 and 0.81. The lowest lies 3° from the normal to a and b. The lowest isn't settled, since much of it is tunnelling between modes, which this method overestimates across weakly bound layers or chains. The middle principal value, 0.23, may be too high, since 36% of it is tunnelling between modes, which this method overestimates across weakly bound chains or molecules.", "The heat capacity is 1.19 MJ/(m³ K). In displacements as large as classical thermal motion's, the cubic forces are 29% of the harmonic ones. The strongest bonds set that figure, which says little of a loosely held atom. Over all the modes, most of which carry little heat, the phonons' widths are on average 8.1% of their frequencies, and would be 4.5% without four-phonon scattering. Four-phonon collisions make 29% of the scattering of those that carry the heat.", "Half of the heat is carried by phonons below 28 cm⁻¹, and nine tenths below 100, in a spectrum that reaches 158. Half is carried by free paths of over 3.2 nm, in modes that hold 3.9% of the heat capacity. Half is carried by phonons that are faster than 1.1 km/s, and half by those that live longer than 3.6 ps. These medians follow whichever modes still carry the heat, so more scattering can raise them.", "By frequency, in steps of 20 cm⁻¹ from zero, the shares of the heat are 37, 26, 12, 3, 11, 5 and 4%, with 2% above 140. By branch, counted from the lowest at each wavevector, the first 6 carry 14, 15, 7, 7, 6 and 3%, and the other 42 together 48%.", "These are the 8 modes with the largest shares of the heat on this mesh of 450 wavevectors, each with its number of equivalent wavevectors, its frequency, speed and lifetime, and their joint share: branch 4 at q = (0, 1/15, 1/3), ×4, 16 cm⁻¹, 2.1 km/s, 10 ps, 1.8%; branch 2 at q = (1/5, 1/15, 0), ×4, 9 cm⁻¹, 1.2 km/s, 27 ps, 1.5%; branch 3 at q = (0, 1/15, 0), ×2, 14 cm⁻¹, 2.5 km/s, 11 ps, 1.5%; branch 3 at q = (1/5, 0, 0), ×2, 9 cm⁻¹, 1.8 km/s, 23 ps, 1.5%; branch 1 at q = (0, 1/15, 0), ×2, 5 cm⁻¹, 1.0 km/s, 47 ps, 1.1%; branch 2 at q = (1/5, 1/15, −1/3), ×4, 11 cm⁻¹, 1.3 km/s, 16 ps, 1.1%; branch 1 at q = (1/5, 1/15, 0), ×4, 8 cm⁻¹, 1.1 km/s, 25 ps, 1.0%; branch 2 at q = (0, 1/15, 0), ×2, 8 cm⁻¹, 1.5 km/s, 20 ps, 1.0%. The modes nearest Γ also stand for the longer waves that the mesh misses, so their shares, and those of the lowest frequencies, depend on the mesh. The four-phonon rates are sampled at random, so the lifetime and share of a mode that is scattered mostly that way can be far off.", "It would be 37% higher without four-phonon scattering, the same with one isotope of each element, and 2% lower by relaxation times, which treat every collision as resisting the flow. Tunnelling between modes gives 26% of it, or 0.10 W/(m K), which is left out of the shares of the heat above. Our own correction for the longest sound waves, which phono3py's mesh samples poorly, gives 6% of the conductivity. In grains of 100 nm, whose walls scatter every phonon, it is 0.37 W/(m K), or 92% as much. That includes 0.10 W/(m K) of tunnelling, which was calculated again with the walls' scattering added to the modes' widths. Of the heat in those grains, tunnelling aside, half is carried below 30 cm⁻¹ and nine tenths below 101, and the lowest three branches carry 33%. Tunnelling isn't calculated again for the mean values without four-phonon scattering and with one isotope of each element, but is held at 0.10 W/(m K).", "By the fitted force constants, the lowest optical mode at Γ is 9 cm⁻¹, moving the atoms mostly along b, with 75% of its kinetic energy on Bi (20% on Bi2 and 19% on Bi3) and 25% on Br; and the lowest mode of the waves that double the cell, at q = (0, 0, 1/2), is 6 cm⁻¹, moving the atoms mostly along b, with 73% of its kinetic energy on Bi (38% on Bi2 and 35% on Bi4) and 27% on Br (14% on Br4 and 13% on Br1). Under 40 cm⁻¹ the fit can be off by tens of cm⁻¹, and can hide a weak instability. A mode can be low because its atoms are heavy, so these shares needn't show which atom is held most loosely.", "At 600 K its phonons are strongly damped. Heat then also shifts their frequencies, which is left out, and can change the value by a third or more.", "A separate calculation of its harmonic spectrum, by frozen waves, found no imaginary mode at its own wavevectors."]}, "run_times": {"this_property": ["Drawing of randomly displaced supercells: 1 s on 4 vCPUs (Intel Xeon).", "r²SCAN+rVV10 single point, 90 runs: from 5 s (48 atoms, 4 k-points) to 2.4 min (80 atoms, 16 k-points) on 16 vCPUs, summing to 29 min.", "r²SCAN DFPT permittivity and Born charges with their ground state (16 atoms, 90 k-points, 375-point k-mesh for the density and further k-points of its own for the field's response): 12 min on 16 vCPUs (AMD EPYC).", "phono3py and FourPhonon, phonon Boltzmann transport with three-phonon scattering and randomly sampled four-phonon processes, after a fit of force constants to given forces (16 atoms, 450 three-phonon q-points): 6.7 min on 16 vCPUs (Intel Xeon).", "Together these used 13 vCPU-hours."]}}